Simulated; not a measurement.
{"material": "Fe(110) on Ta-ended TaN(0001) (tungsten carbide structure)", "family": "metal films on conducting carbides and nitrides", "design": {"metal": "Fe(110)", "substrate": "theta-TaN(0001):Ta"}, "interface": "Fe(110) on Ta-ended TaN(0001) (tungsten carbide structure)", "metal_structure": "bcc", "model": "A clean film on a clean face, at 0 K. It is strained to a common cell with at least six of its atoms to a layer, and never to a smaller one or a multiple of that, even where the two lattices match, so it usually meets the face at many different sites. The work of adhesion is the work to part them, or twice the metal's surface energy if that is less. The contact angle follows from it by the Young–Dupré equation.", "method": "r²SCAN+rVV10 with PAW at 450 eV, in the DFT code. The learned potential PET-MAD searched for the face's reconstruction and the film's placing, and DFT relaxed the lowest that it found, with the ceramic's lower half held and the film's outer layers rigid. There is no dipole correction. Each material's crystal and surface energy, and an insulator's band edges, were calculated once beforehand, and aren't among this design's timed runs.", "check_against_measurements": {"summary": "The work of adhesion was compared with published wetting, mostly read at second hand (Samsonov 1980, Xiao 1996, Nicholas 1998, Frage 2002, and others). Nearly all is of liquid drops, whose works were divided by 0.78, the median ratio of the liquids' measured tensions to the calculated surface energies. Only six pairs on these crystals were scored, too few for a verdict. Changes between Ag, Cu, Co and Ni on TiN were 0.89 J/m² off, against 1.68 for predicting none. The one change of substrate was 2.7 J/m² off, against a single doubtful angle for Co on ZrN, so the least change is supported only for a change of metal. On TiN and TiC, Ag, Cu, Co and Sn came out 0.5 to 1.2 J/m² too high. Pairs that reacted in the laboratory or were disputed were left out, though some are allowed here, such as Co on TiC. The angle was not scored, and the height is unchecked. Those six are all on the rock salt structure. Two that were found later, Cu on Mo₂C and Ag on Ti₂SnC, were missed by 0.1 and 0.2 J/m². The second was calculated to wet fully, so its value is just twice silver's surface energy. The other structures are unchecked, as are films of Sb, Bi and compounds.", "properties": {"work of adhesion": {"bar": "missed, with an error in a change of 1.30 J/m² where at most 0.45 was allowed, on 4 independent changes where 8 were needed", "least_change_taken_as_resolved": "1.5 J/m²"}}}, "warnings": ["This face's ending names its highest atoms, or an ionic crystal's highest cation, which needn't make up its whole outer plane.", "PET-MAD has no spin and distorts iron films, so this placing is little better than random. A defect left in the film can lower the work by about 0.25 J/m².", "The pair was screened for reactions by a potential with no spin, which can miss this metal's."], "work_of_adhesion_J_per_m2": 5.42, "work_to_part_J_per_m2": 5.42, "work_to_part_before_sides_relax_J_per_m2": 5.56, "work_to_part_by_PET_MAD_J_per_m2": 7.28, "contact_angle_degrees": 25, "metal_surface_energy_J_per_m2": 2.84, "ceramic_surface_energy_mean_of_both_faces_J_per_m2": 4.51, "first_layer_above_highest_ceramic_atom_angstrom": 2.27, "first_layer_to_nearest_ceramic_atom": {"Fe–Ta": {"least_angstrom": 2.47, "mean_angstrom": 2.59}, "Fe–N": {"least_angstrom": 3.72, "mean_angstrom": 3.89}}, "in_the_top_angstrom_of_a_cell_of_the_bare_face": "1 Ta", "area_angstrom2": 81.8, "film_principal_strains": [0.0397, -0.025], "angle_as_laid_between_film_shortest_in_plane_bond_and_face_shortest_repeat_degrees": 17.5, "k_mesh": [5, 2, 1], "crystals": ["TaN is indexed in P-6m2, with a = 2.930 Å, c = 2.880 Å, as DFT relaxed it. It started from the Crystallography Open Database's entry 1538016, which PET-MAD relaxed first."], "structure_relaxed_by_PET_MAD": {"cell_angstrom": [[4.395, -2.537, 0.0], [5.86, 15.224, 0.0], [0.0, 0.0, 25.632]], "elements": ["Ta", "Ta", "Ta", "Ta", "Ta", "Ta", "Ta", "Ta", "Ta", "Ta", "Ta", "N", "N", "N", "N", "N", "N", "N", "N", "N", "N", "N", "Ta", "Ta", "Ta", "Ta", "Ta", "Ta", "Ta", "Ta", "Ta", "Ta", "Ta", "N", "N", "N", "N", "N", "N", "N", "N", "N", "N", "N", "Ta", "Ta", "Ta", "Ta", "Ta", "Ta", "Ta", "Ta", "Ta", "Ta", "Ta", "N", "N", "N", "N", "N", "N", "N", "N", "N", "N", "N", "Fe", "Fe", "Fe", "Fe", "Fe", "Fe", "Fe", "Fe", "Fe", "Fe", "Fe", "Fe", "Fe", "Fe", "Fe", "Fe", "Fe", "Fe", "Fe", "Fe", "Fe", "Fe", "Fe", "Fe", "Fe", "Fe", "Fe", "Fe", "Fe", "Fe", "Fe", "Fe", "Fe", "Fe", "Fe", "Fe", "Fe", "Fe", "Fe", "Fe", "Fe", "Fe", "Fe", "Fe", "Fe", "Fe", "Fe", "Fe", "Fe", "Fe", "Fe", "Fe", "Fe", "Fe", "Fe", "Fe"], "positions_angstrom": [[7.347, 12.678, 12.457], [5.843, 10.116, 12.408], [8.795, 10.147, 12.353], [4.398, 7.611, 12.43], [7.348, 7.647, 12.424], [2.99, 5.074, 12.378], [5.867, 5.086, 12.39], [1.468, 2.517, 12.422], [4.419, 2.485, 12.414], [-0.025, -0.018, 12.332], [2.94, 0.006, 12.418], [4.395, 11.004, 10.911], [7.326, 5.936, 10.941], [5.849, 8.451, 10.93], [5.867, 3.382, 10.939], [4.401, 5.935, 10.904], [4.398, 0.837, 10.919], [2.934, 3.37, 10.946], [8.785, 13.546, 10.917], [1.458, 0.837, 10.921], [7.309, 10.981, 10.939], [5.855, 13.526, 10.911], [7.322, 12.686, 9.498], [5.857, 10.149, 9.492], [8.786, 10.149, 9.482], [4.393, 7.617, 9.499], [7.322, 7.615, 9.499], [2.932, 5.075, 9.49], [5.862, 5.078, 9.49], [1.465, 2.537, 9.499], [4.397, 2.536, 9.5], [-0.002, 0.0, 9.478], [2.929, 0.001, 9.494], [4.395, 10.995, 8.089], [7.325, 5.92, 8.089], [5.86, 8.458, 8.089], [5.86, 3.383, 8.089], [4.395, 5.92, 8.089], [4.395, 0.846, 8.089], [2.93, 3.383, 8.089], [2.93, -1.692, 8.089], [1.465, 0.846, 8.089], [7.325, 10.995, 8.089], [5.86, 13.532, 8.089], [7.325, 12.686, 6.539], [5.86, 10.149, 6.539], [8.79, 10.149, 6.539], [4.395, 7.612, 6.539], [7.325, 7.612, 6.539], [2.93, 5.074, 6.539], [5.86, 5.074, 6.539], [1.465, 2.537, 6.539], [4.395, 2.537, 6.539], [0.0, -0.0, 6.539], [2.93, -0.0, 6.539], [4.396, 10.995, 5.5], [7.326, 5.921, 5.5], [5.861, 8.458, 5.5], [5.861, 3.384, 5.5], [4.396, 5.921, 5.5], [4.396, 0.846, 5.5], [2.931, 3.384, 5.5], [2.931, -1.691, 5.5], [1.466, 0.846, 5.5], [7.326, 10.995, 5.5], [5.861, 13.533, 5.5], [5.657, -2.676, 14.408], [7.782, -3.992, 14.4], [6.872, -0.539, 14.641], [4.582, 0.754, 14.588], [8.979, 1.086, 14.523], [6.552, 2.136, 14.557], [8.913, 3.386, 14.447], [6.864, 4.524, 14.501], [10.273, 5.385, 14.59], [8.089, 6.606, 14.614], [9.241, 8.755, 14.415], [11.586, 7.492, 14.431], [11.452, 10.01, 14.862], [9.301, 11.316, 14.642], [5.041, -3.598, 16.42], [2.879, -2.348, 16.445], [7.283, -2.336, 16.159], [5.045, -1.12, 16.097], [8.41, -0.292, 16.346], [6.163, 0.885, 16.38], [8.13, 2.303, 16.379], [5.997, 3.605, 16.408], [10.744, 3.667, 16.129], [8.573, 4.957, 16.205], [9.793, 7.054, 16.144], [7.596, 8.335, 16.145], [12.016, 8.371, 16.424], [9.743, 9.654, 16.432], [5.152, -2.319, 18.113], [7.349, -3.588, 18.113], [6.93, -0.688, 18.113], [4.733, 0.581, 18.113], [8.709, 0.943, 18.113], [6.512, 2.212, 18.113], [8.291, 3.843, 18.113], [6.093, 5.112, 18.113], [10.07, 5.474, 18.113], [7.872, 6.743, 18.113], [9.651, 8.374, 18.113], [11.848, 7.105, 18.113], [11.43, 10.005, 18.113], [9.232, 11.274, 18.113], [5.361, -3.769, 20.132], [3.164, -2.5, 20.132], [7.14, -2.138, 20.132], [4.942, -0.869, 20.132], [8.918, -0.507, 20.132], [6.721, 0.762, 20.132], [8.5, 2.393, 20.132], [6.302, 3.662, 20.132], [10.279, 4.024, 20.132], [8.081, 5.293, 20.132], [9.86, 6.924, 20.132], [7.663, 8.193, 20.132], [11.639, 8.555, 20.132], [9.442, 9.824, 20.132]]}, "structure_relaxed_by_DFT": {"cell_angstrom": [[4.395, -2.537, 0.0], [5.86, 15.224, 0.0], [0.0, 0.0, 25.632]], "elements": ["Ta", "Ta", "Ta", "Ta", "Ta", "Ta", "Ta", "Ta", "Ta", "Ta", "Ta", "N", "N", "N", "N", "N", "N", "N", "N", "N", "N", "N", "Ta", "Ta", "Ta", "Ta", "Ta", "Ta", "Ta", "Ta", "Ta", "Ta", "Ta", "N", "N", "N", "N", "N", "N", "N", "N", "N", "N", "N", "Ta", "Ta", "Ta", "Ta", "Ta", "Ta", "Ta", "Ta", "Ta", "Ta", "Ta", "N", "N", "N", "N", "N", "N", "N", "N", "N", "N", "N", "Fe", "Fe", "Fe", "Fe", "Fe", "Fe", "Fe", "Fe", "Fe", "Fe", "Fe", "Fe", "Fe", "Fe", "Fe", "Fe", "Fe", "Fe", "Fe", "Fe", "Fe", "Fe", "Fe", "Fe", "Fe", "Fe", "Fe", "Fe", "Fe", "Fe", "Fe", "Fe", "Fe", "Fe", "Fe", "Fe", "Fe", "Fe", "Fe", "Fe", "Fe", "Fe", "Fe", "Fe", "Fe", "Fe", "Fe", "Fe", "Fe", "Fe", "Fe", "Fe", "Fe", "Fe", "Fe", "Fe"], "positions_angstrom": [[7.328, 12.728, 12.395], [5.881, 10.104, 12.381], [8.816, 10.122, 12.368], [4.363, 7.622, 12.365], [7.345, 7.63, 12.376], [2.957, 5.089, 12.365], [5.826, 5.117, 12.387], [1.49, 2.538, 12.371], [4.42, 2.483, 12.384], [-0.038, 0.019, 12.357], [2.922, 0.006, 12.383], [4.409, 10.986, 10.92], [7.317, 5.935, 10.915], [5.854, 8.447, 10.913], [5.859, 3.389, 10.932], [4.388, 5.934, 10.911], [4.398, 0.832, 10.921], [2.946, 3.38, 10.926], [8.782, 13.549, 10.914], [1.458, 0.846, 10.915], [7.332, 10.996, 10.937], [5.856, 13.539, 10.918], [7.324, 12.686, 9.493], [5.863, 10.15, 9.49], [8.791, 10.15, 9.492], [4.392, 7.616, 9.483], [7.323, 7.615, 9.487], [2.929, 5.076, 9.491], [5.859, 5.076, 9.491], [1.468, 2.538, 9.488], [4.398, 2.539, 9.495], [-0.002, 0.002, 9.486], [2.927, 0.002, 9.485], [4.395, 10.995, 8.089], [7.325, 5.92, 8.089], [5.86, 8.458, 8.089], [5.86, 3.383, 8.089], [4.395, 5.92, 8.089], [4.395, 0.846, 8.089], [2.93, 3.383, 8.089], [2.93, -1.692, 8.089], [1.465, 0.846, 8.089], [7.325, 10.995, 8.089], [5.86, 13.532, 8.089], [7.325, 12.686, 6.539], [5.86, 10.149, 6.539], [8.79, 10.149, 6.539], [4.395, 7.612, 6.539], [7.325, 7.612, 6.539], [2.93, 5.074, 6.539], [5.86, 5.074, 6.539], [1.465, 2.537, 6.539], [4.395, 2.537, 6.539], [0.0, -0.0, 6.539], [2.93, -0.0, 6.539], [4.396, 10.995, 5.5], [7.326, 5.921, 5.5], [5.861, 8.458, 5.5], [5.861, 3.384, 5.5], [4.396, 5.921, 5.5], [4.396, 0.846, 5.5], [2.931, 3.384, 5.5], [2.931, -1.691, 5.5], [1.466, 0.846, 5.5], [7.326, 10.995, 5.5], [5.861, 13.533, 5.5], [5.422, -2.611, 14.661], [7.474, -3.991, 14.628], [6.996, -0.833, 14.648], [4.682, 0.348, 14.635], [8.686, 0.865, 14.714], [6.423, 1.988, 14.684], [8.532, 3.471, 14.622], [6.362, 4.686, 14.764], [10.223, 5.199, 14.593], [7.991, 6.412, 14.628], [9.489, 8.291, 14.671], [11.78, 7.048, 14.632], [11.451, 9.67, 14.796], [9.374, 11.127, 14.655], [5.465, -4.004, 16.727], [3.269, -2.742, 16.705], [7.234, -2.374, 16.667], [5.03, -1.101, 16.676], [8.983, -0.731, 16.692], [6.789, 0.531, 16.699], [8.594, 2.164, 16.722], [6.4, 3.412, 16.741], [10.397, 3.773, 16.682], [8.218, 5.036, 16.676], [9.934, 6.71, 16.656], [7.726, 7.965, 16.657], [11.704, 8.336, 16.742], [9.491, 9.619, 16.709], [5.249, -2.547, 18.697], [7.446, -3.816, 18.697], [7.028, -0.916, 18.697], [4.83, 0.352, 18.697], [8.806, 0.715, 18.697], [6.609, 1.984, 18.697], [8.388, 3.615, 18.697], [6.19, 4.883, 18.697], [10.167, 5.246, 18.697], [7.969, 6.514, 18.697], [9.748, 8.146, 18.697], [11.945, 6.877, 18.697], [11.527, 9.777, 18.697], [9.33, 11.045, 18.697], [5.458, -3.997, 20.716], [3.261, -2.729, 20.716], [7.237, -2.366, 20.716], [5.039, -1.097, 20.716], [9.016, -0.735, 20.716], [6.818, 0.534, 20.716], [8.597, 2.165, 20.716], [6.4, 3.434, 20.716], [10.376, 3.796, 20.716], [8.178, 5.065, 20.716], [9.957, 6.696, 20.716], [7.76, 7.964, 20.716], [11.736, 8.327, 20.716], [9.539, 9.596, 20.716]]}, "run_times": ["search of a film's placings with PET-MAD (122 atoms): 120 s on 16 vCPUs (AMD EPYC).", "r²SCAN+rVV10 relaxation of a slab (122 atoms): 2,180 s on 60 vCPUs (AMD EPYC).", "r²SCAN+rVV10 relaxation of a slab, 4 runs (56 to 66 atoms): 66 to 539 s each on 16 vCPUs (AMD EPYC)."]}